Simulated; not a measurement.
{"formula": "CuTi3Sn2(PO4)6", "space_group": "P1", "property": "band gap", "method": {"name": "HSE06, without phonons or spin–orbit coupling, but for the values that name the coupling", "program": "dft", "known_error": "In our tests on nine magnetic oxides of copper, HSE06's gap was always wider than the measured one, by 1.4 eV on average."}, "notes": ["Excitations within a partly filled d shell can absorb light far below this gap.", "That is with the moments along c, and is only an estimate, since a magnet's band edges may be other states in the two methods.", "Coordinates of k are in the reciprocal axes of the conventional cell.", "The remaining notes are on the crystal's structure and ground state.", "r²SCAN binds monovalent Cu in oxides too weakly against divalent Cu and the metal, by about 0.1 eV for each Cu atom in our test against measurement. So it makes Cu₂O unstable against CuO and Cu, though the real one is stable.", "r²SCAN+U can choose the wrong magnetic order, or give one to a crystal that really has none."], "caution": "The crystal's structure or ground state is in some doubt; see the notes after the results.", "values": {"band_gap_eV": 3.64, "gap_type": "direct", "valence_top_at": "zone-boundary point k = (0, 0.5, 0.5)", "conduction_bottom_at": "zone-boundary point k = (0, 0.5, 0.5)", "least_direct_gap_eV": 3.64, "band_gap_with_spin_orbit_eV": 3.63, "sizes_of_the_largest_moments_within_atomic_spheres_μB": {"Cu": 0.8}}, "structure": {"cell": {"a": 8.279, "b": 8.363, "c": 9.074, "alpha": 62.79, "beta": 63.97, "gamma": 60.42}, "sites": [["Cu", "1a", 0, 0, 0], ["Ti", "1a", 0.3263, 0.3005, 0.0733], ["Ti", "1a", 0.5347, 0.5082, 0.4543], ["Ti", "1a", 0.838, 0.8077, 0.5479], ["Sn", "1a", 0.1471, 0.1254, 0.5993], ["Sn", "1a", 0.7112, 0.6622, 0.9657], ["P", "1a", 0.1463, 0.4091, 0.763], ["P", "1a", 0.2154, 0.9039, 0.261], ["P", "1a", 0.4396, 0.6836, 0.7609], ["P", "1a", 0.6423, 0.2023, 0.2604], ["P", "1a", 0.7087, 0.1139, 0.7731], ["P", "1a", 0.9313, 0.6136, 0.2564], ["O", "1a", 0.0504, 0.8819, 0.4339], ["O", "1a", 0.1357, 0.4648, 0.2123], ["O", "1a", 0.1579, 0.413, 0.9239], ["O", "1a", 0.1597, 0.2101, 0.7843], ["O", "1a", 0.1872, 0.8715, 0.1242], ["O", "1a", 0.2164, 0.1052, 0.2095], ["O", "1a", 0.2403, 0.8472, 0.78], ["O", "1a", 0.2942, 0.4721, 0.6008], ["O", "1a", 0.4061, 0.7523, 0.3017], ["O", "1a", 0.4411, 0.5034, 0.9166], ["O", "1a", 0.4959, 0.1885, 0.2109], ["O", "1a", 0.503, 0.6473, 0.5904], ["O", "1a", 0.5291, 0.1318, 0.9249], ["O", "1a", 0.5459, 0.3825, 0.3168], ["O", "1a", 0.5923, 0.7521, 0.746], ["O", "1a", 0.6746, 0.2658, 0.6038], ["O", "1a", 0.6764, 0.0242, 0.4254], ["O", "1a", 0.7825, 0.9133, 0.7492], ["O", "1a", 0.7846, 0.5211, 0.3135], ["O", "1a", 0.8249, 0.2073, 0.1171], ["O", "1a", 0.8743, 0.123, 0.805], ["O", "1a", 0.8893, 0.7946, 0.1067], ["O", "1a", 0.9119, 0.6533, 0.4176], ["O", "1a", 0.9432, 0.5621, 0.7406]], "relaxed_in": "r²SCAN+U (U = 1.4 eV on Ti)", "starting_structure": "a calculated one from the Alexandria database"}, "ground_state": {"method": "r²SCAN+U", "program": "dft", "energy_above_hull_meV_per_atom": 42, "band_gap_eV": 1.02, "band_gap_with_spin_orbit_eV": 1.02, "magnetic_order": "ferromagnetic", "kind_of_order_is_decided_in_this_method": false}, "notes_on_the_results": {"notes": ["Both edges belong to the minority spin.", "The valence bands are as high at the zone-boundary point k = (0, 0, 0.5), to within 0.01 eV.", "The gap with spin–orbit coupling is HSE06's, less the 0.01 eV that the coupling takes from the gap in r²SCAN+U on this structure.", "The remaining notes are on the crystal's structure and ground state.", "The crystal's relaxation began in space group R3 with 36 atoms in the primitive cell, and didn't keep that symmetry.", "The magnetic order is undecided, since the lowest states are too close to rank with confidence. The spins lie 8.3 Å or more apart and hardly couple, so they would be paramagnetic at all but the lowest temperatures."]}, "run_times": {"this_property": ["HSE06 single point with band energies (36 atoms, 3×3×3 k-mesh, bands at 8 k-points, spin-polarised): 1.7 min on 32 vCPUs (AMD EPYC)."]}}